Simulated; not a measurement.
{"formula": "Pt3Zn", "space_group": "I4/mmm", "property": "electric field gradients and quadrupole couplings", "method": {"name": "r²SCAN", "program": "dft", "known_error": "These runs use's own PAW data, which differ from the ground state's."}, "notes": ["The gradients are for atoms at rest. Vzz is the tensor's principal value of largest size. A coupling is the size of eQVzz/h, for the isotope's tabulated quadrupole moment Q (Stone, IAEA, INDC(NDS)-0833, 2021). A site's number counts its element's sites in the structure's order.", "Spin–orbit coupling is left out, which can move the gradients at and beside Pt. In our tests it moved some heavy elements' by next to nothing, and Bi's in Bi₂Se₃ by over half."], "caution": "Some of these results are doubtful; see the notes after them.", "values": {"sites": {"Pt1": {"Vzz_1e21_V_per_m2": -6.81, "asymmetry": 0.56, "Vzz_axis": "at right angles to c"}, "Pt2": {"Vzz_1e21_V_per_m2": 6.5, "asymmetry": 0.0, "Vzz_axis": "along c"}, "Pt3": {"Vzz_1e21_V_per_m2": -4.24, "asymmetry": 0.0, "Vzz_axis": "along c"}, "Zn": {"Vzz_1e21_V_per_m2": -0.16, "asymmetry": 0.0, "isotope": "67Zn", "quadrupole_coupling_size_MHz": 0.46, "highest_NQR_line_MHz": 0.138}}}, "structure": {"cell": {"a": 3.935, "c": 15.284}, "sites": [["Pt", "4c", 0, 0.5, 0], ["Pt", "4d", 0, 0.5, 0.25], ["Pt", "4e", 0, 0, 0.1243], ["Zn", "4e", 0, 0, 0.376]], "relaxed_in": "r²SCAN", "starting_structure": "a calculated one from the Alexandria database"}, "ground_state": {"method": "r²SCAN", "program": "dft", "energy_above_hull_meV_per_atom": 0, "magnetic_order": "none"}, "notes_on_the_results": {"notes": ["By Löwdin's projections in the DFT code, Pt1's d orbitals hold 9.06 electrons, and dxy + dx²−y² − (dxz + dyz)/2 − dz² is +0.14, with z along the axis of Vzz; Pt2's d orbitals hold 9.10 electrons, and dxy + dx²−y² − (dxz + dyz)/2 − dz² is −0.07, with z along the axis of Vzz; Pt3's d orbitals hold 9.05 electrons, and dxy + dx²−y² − (dxz + dyz)/2 − dz² is +0.11, with z along the axis of Vzz. These counts move charge from anions to cations, so they compare only between sites with like neighbours, and to about 0.03 electron. A positive imbalance makes Vzz more positive, but uneven p orbitals, which aren't counted, often outweigh it.", "The gradient at Pt1, Pt2 and Pt3 is what is left of large parts that cancel.", "At Zn, a coarser mesh of k-points may change the gradient by up to a quarter, or by 0.04 × 10²¹ V/m² where it is small.", "We haven't compared a gradient at Pt1, Pt2 and Pt3 with measurement, so the known error doesn't cover it."]}, "run_times": {"this_property": ["r²SCAN single point with electric field gradients (8 atoms, 3,456 k-points): 51 s on 4 vCPUs (Intel Xeon).", "r²SCAN single point with electric field gradients on a coarser k-mesh as a check (8 atoms, 1,728 k-points): 29 s on 4 vCPUs (Intel Xeon).", "r²SCAN single point (8 atoms, 800 k-points): 16 s on 4 vCPUs (AMD EPYC).", "Together these used 6.4 vCPU-minutes."]}}